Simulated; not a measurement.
{"formula": "NiSi2", "space_group": "Cmce", "property": "surface energy and work function", "of": {"face": "(0 0 1)", "terminations": ["half a plane of Si, with Si at 0.51 Å beneath it as cut", "half a plane of Si, with Si at 0.51 Å beneath it as cut"]}, "method": {"name": "r²SCAN on a slab", "program": "dft", "known_error": "In our r²SCAN tests, work functions were 0.2 eV too low on average and up to 0.7 (37 faces of 16 crystals), and five elements' mean surface energies within 21% of measurement; compounds' are untested."}, "notes": ["The slab has no spin, so any moment that Ni would take up at the face is left out.", "The surface stress is rough: in our test on one face of a metal, it went from 0.8 to 1.9 N/m with the mesh and the thickness.", "The cut leaves half of one plane on each side, and a face that ends in a whole plane can have very different values.", "The cut breaks 28.9 Ni–Si (2.32 to 2.40 Å) and 7.2 Si–Si (2.63 Å) bonds per nm², for the two new faces together.", "The slab's two sides end in the same planes, but their atoms may lie differently, so its energy and stress are their means, and any pair of numbers has one for each.", "The slab is bare and stoichiometric. A learned potential (PET-OMat) chose its cut and starting positions, from which r²SCAN relaxed it, with its middle held. A reconstruction may have been missed, and no other thickness was tried."], "structure": {"cell": {"a": 10.132, "b": 5.471, "c": 5.469}, "sites": [["Ni", "8d", 0.1206, 0, 0], ["Si", "8e", 0.25, 0.2435, 0.25], ["Si", "8f", 0, 0.1545, 0.344]], "relaxed_in": "r²SCAN", "starting_structure": "a calculated one from the Alexandria database", "slab": {"atoms": 48, "thickness_A": 10.9, "surface_cell": {"a": 5.76, "b": 9.64, "gamma": 86.7}}}, "values": {"mean_surface_energy_J_per_m2": 1.49, "work_function_eV": [4.83, 4.88], "mean_tensile_surface_stress_averaged_over_directions_N_per_m": -0.4, "outer_atoms_move_out_from_slab_middle_A": [{"Si": -0.17}, {"Si": -0.21}]}, "measured": ["Measured on NiSi2 (Fm-3m): work function 5.03 eV."], "ground_state": {"method": "r²SCAN", "program": "dft", "energy_above_hull_meV_per_atom": 76, "magnetic_order": "none"}, "notes_on_the_results": {"notes": ["Another cut of this face gives 1.5 J/m², as the mean of its two sides.", "Another cut of this face gives 1.48 J/m².", "The remaining notes are on the crystal's structure and ground state.", "The crystal lies 76 meV per atom above another structure of this formula, a measured one (COD 1537763) in space group Fm-3m."]}, "run_times": {"this_property": ["The learned potential PET-OMat, first guess at the structure, which DFT may not use (12 atoms): 9 s on 4 vCPUs (Intel Xeon).", "The learned potential PET-OMat, screening and relaxations of candidate slabs, 4 runs (at most 112 atoms): from 45 s (1 face) to 4.0 min (14 faces) on 16 vCPUs, summing to 6.6 min.", "r²SCAN relaxation in a fixed cell, 5 runs (cell with vacuum, 5 steps): from 29 s (24 atoms, 49 k-points) to 64 s (48 atoms, 28 k-points) on 16 vCPUs (AMD EPYC), summing to 3.5 min.", "r²SCAN single point, 10 runs: from 12 s (12 atoms, 1,200 k-points) to 2.0 min (48 atoms, 60 k-points, cell with vacuum) on 16 vCPUs (AMD EPYC), summing to 7.0 min.", "Together these used 4.6 vCPU-hours.", "These runs were for 5 cuts of its faces together."]}}